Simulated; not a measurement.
{"material": "amorphous Sb₁₄Ga₁₀Te₅₉.₃Se₁₆.₇", "family": "chalcogenide glasses", "design": {"Ge": 0, "As": 0, "Sb": 14, "Si": 0, "Ga": 10, "chalcogens": {"Te": 78, "Se": 22}}, "nominal_atomic_percent": {"Sb": 14, "Ga": 10, "Te": 59.28, "Se": 16.72}, "method": "One small cell of this glass, which a learned potential quenched from the melt. r²SCAN-D3 in the DFT code relaxed the atoms without spin, in a cell whose volume the potential had set, and HSE06 was run on the result. A gap lies between a cell's highest filled and lowest empty levels at Γ. The gap without tail states leaves about four orbitals per hundred atoms out of each band. The formation energy is from the elements' crystals, with no correction. The quench is many orders of magnitude faster than any real melt's, and the glass has no hydrogen or pores, so a deposited film may be denser or lighter. This composition may crystallise or unmix when it is really melted. In tests r²SCAN-D3 lowered the potential's resting cells by 20 to 75 meV/atom, so the potential's structures are approximate. No glass with Sb and without Ge was compared with measurements. In such selenides this potential has given Sb four Se at 2.72 Å, where measured Ge–Ga–Sb–Se glasses have three at 2.58 Å, so this network may be its artefact.", "check_against_measurements": "None of these values has been checked against measurements.", "atoms_in_the_cell": {"Ga": 8, "Sb": 12, "Se": 14, "Te": 49}, "shows_crystalline_order": false, "formation_energy_ev_per_atom": -0.086, "r2scan_gap_ev": 0.205, "r2scan_gap_without_tail_states_ev": 1.007, "hse06_gap_ev": 0.321, "hse06_gap_without_tail_states_ev": 1.334, "relaxation": {"converged": true, "steps": 14, "energy_change_ev": -2.795, "largest_force_left_ev_per_angstrom": 0.052}, "structure_from_the_learned_potential": {"cubic_cell_side_angstrom": 14.053, "positions_angstrom": {"Ga": [[0.34, 4.594, 0.429], [9.758, 2.735, 3.686], [10.388, 5.112, 6.563], [1.34, 11.522, 3.606], [11.702, 1.665, 7.166], [12.133, 4.851, 3.226], [12.496, 12.455, 1.339], [11.682, 0.474, 4.222]], "Sb": [[5.615, 12.267, 8.375], [9.077, 8.614, 7.844], [8.775, 13.006, 10.365], [8.093, 9.628, 3.992], [0.217, 4.567, 10.526], [1.831, 11.179, 0.117], [4.991, 6.254, 9.301], [4.608, 4.202, 0.657], [6.337, 1.755, 9.888], [3.635, 0.691, 4.127], [1.655, 4.088, 7.136], [0.739, 7.428, 3.166]], "Se": [[7.788, 13.867, 8.041], [12.619, 6.063, 1.206], [12.38, 3.908, 7.118], [11.019, 12.504, 3.228], [13.545, 5.888, 4.831], [11.166, 7.257, 7.284], [1.753, 2.718, 9.35], [2.731, 10.05, 2.313], [4.439, 12.181, 13.744], [11.952, 2.384, 2.671], [5.029, 3.716, 11.23], [9.789, 1.232, 5.649], [9.847, 5.139, 4.132], [7.503, 0.629, 11.913]], "Te": [[1.179, 12.738, 9.293], [10.254, 3.181, 10.436], [11.525, 0.825, 9.655], [13.314, 2.526, 13.185], [0.522, 13.168, 11.874], [7.937, 12.081, 1.353], [7.841, 1.997, 2.075], [11.823, 6.651, 11.519], [5.21, 7.857, 11.712], [4.873, 7.157, 3.564], [5.979, 10.325, 0.453], [8.67, 7.062, 0.632], [3.867, 7.086, 0.984], [12.543, 11.869, 8.0], [2.022, 4.246, 2.478], [6.934, 10.811, 10.389], [13.349, 8.752, 10.63], [2.668, 12.513, 5.675], [4.431, 1.229, 0.361], [1.08, 2.215, 4.433], [4.962, 1.667, 6.443], [2.705, 7.804, 5.223], [8.18, 4.103, 7.576], [13.297, 9.893, 4.183], [2.275, 1.407, 12.67], [10.288, 8.563, 2.304], [2.885, 9.289, 11.383], [5.253, 8.481, 7.464], [7.518, 7.345, 5.709], [9.451, 8.152, 12.249], [1.389, 6.472, 8.692], [6.239, 4.05, 2.957], [13.641, 0.15, 6.014], [11.214, 13.73, 13.489], [4.163, 13.984, 10.115], [4.444, 4.363, 6.505], [10.622, 3.398, 13.141], [5.536, 11.068, 5.062], [9.72, 11.4, 13.257], [6.426, 13.336, 3.804], [6.829, 4.572, 12.865], [3.089, 10.089, 8.704], [7.886, 5.99, 9.564], [9.66, 10.767, 6.023], [14.047, 9.694, 6.84], [0.854, 13.478, 1.861], [13.15, 10.047, 0.537], [11.15, 10.369, 10.077], [1.833, 5.622, 12.577]]}}, "structure_relaxed_by_dft": {"cubic_cell_side_angstrom": 14.053, "positions_angstrom": {"Ga": [[0.076, 4.926, 0.419], [9.733, 2.771, 3.808], [10.439, 5.082, 6.728], [1.372, 11.455, 3.372], [11.792, 1.638, 7.099], [12.119, 4.886, 3.41], [12.262, 12.429, 1.241], [11.694, 0.425, 4.192]], "Sb": [[5.46, 11.859, 8.247], [9.204, 8.573, 8.12], [8.777, 12.776, 10.032], [8.015, 9.736, 4.484], [0.194, 4.924, 10.547], [1.241, 10.876, 0.065], [4.929, 6.088, 9.408], [4.644, 4.156, 0.54], [6.466, 1.647, 9.348], [3.998, 1.095, 3.814], [1.609, 4.033, 7.223], [0.707, 7.388, 3.208]], "Se": [[7.462, 13.659, 7.78], [12.187, 5.969, 1.312], [12.45, 3.872, 7.215], [10.671, 12.759, 2.973], [13.622, 5.861, 4.958], [11.246, 7.178, 7.46], [1.793, 3.042, 9.711], [2.644, 9.935, 2.047], [4.211, 12.124, 13.259], [11.918, 2.435, 2.727], [5.253, 3.634, 11.268], [9.81, 1.207, 5.682], [9.839, 5.109, 4.311], [7.671, 0.644, 11.408]], "Te": [[1.575, 13.372, 9.131], [10.666, 3.359, 10.34], [11.418, 0.773, 9.526], [13.55, 2.76, 13.142], [0.942, 13.617, 11.827], [8.006, 12.255, 0.94], [7.863, 2.047, 2.127], [11.402, 6.621, 11.769], [5.413, 7.574, 11.869], [4.981, 7.328, 3.656], [5.779, 10.76, 0.727], [8.453, 7.072, 1.142], [4.417, 7.018, 0.988], [12.768, 11.832, 8.215], [1.983, 4.57, 2.281], [6.907, 10.667, 10.318], [13.415, 8.506, 11.341], [2.724, 12.742, 5.263], [4.32, 0.469, 0.394], [1.312, 2.331, 3.834], [4.407, 1.667, 6.6], [2.658, 7.766, 5.208], [8.183, 3.912, 7.523], [13.348, 9.994, 4.141], [2.874, 1.657, 12.394], [10.011, 8.612, 2.808], [3.333, 9.381, 11.665], [5.196, 8.398, 7.553], [7.546, 7.381, 6.031], [9.065, 7.84, 12.61], [1.434, 6.541, 8.491], [5.82, 3.659, 3.141], [13.63, 0.138, 5.893], [11.526, 13.407, 12.984], [4.257, 13.811, 10.021], [4.375, 4.404, 6.54], [10.761, 3.165, 13.021], [5.251, 11.381, 4.805], [9.677, 11.39, 12.81], [6.714, 13.528, 3.987], [7.043, 4.067, 13.051], [2.987, 9.933, 8.983], [7.832, 5.821, 9.516], [9.754, 10.844, 6.343], [0.265, 9.923, 6.859], [0.717, 13.33, 1.534], [12.746, 9.866, 0.958], [11.43, 10.125, 10.008], [1.404, 6.389, 12.71]]}}, "run_times": ["a learned potential's quench at 0.5 K/ps in LAMMPS, 4 melts to a run, 4 runs (400 to 401 atoms): 5,870 to 5,955 s each on 4 vCPUs (AMD EPYC).", "a learned potential's quench of 6 small cells in LAMMPS (83 atoms): 280 s on 4 vCPUs (AMD EPYC).", "r²SCAN-D3 relaxation, 6 runs (77 to 83 atoms): 242 to 590 s each on 16 vCPUs (AMD EPYC, Intel Xeon).", "r²SCAN-D3 single point, 6 runs (77 to 83 atoms): 12 to 34 s each on 16 vCPUs (AMD EPYC, Intel Xeon).", "HSE06 single point, 6 runs (77 to 83 atoms): 27 to 60 s each on 16 vCPUs (AMD EPYC, Intel Xeon)."]}